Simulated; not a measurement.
{"formula": "Ba3CuZn3", "space_group": "C2/m", "property": "relaxed structure and formation energy", "method": {"name": "r²SCAN", "program": "dft", "known_error": "On alloys and other crystals with few anions or none in our tests, it missed measured formation enthalpies by 0.05 eV per atom and volumes by 1.5% on average. Its competing phases and elements may have used any of our builds. Put on one zero, their energies agreed within 0.13 meV per atom in nine of ten, but about one magnetic run in fifty ended in another state."}, "notes": ["A learned potential took the relaxation's first steps, and DFT finished it. No distortion of lower symmetry was looked for, except any that an order of spins or orbitals brings, so the crystal may be unstable against one.", "The hull is built from a list of measured and predicted phases of these elements, in the same method. Most of those were relaxed by a learned potential and then loosely by DFT, which in a few left the potential's cell as it was.", "In our tests the cohesive energies of 22 transition metals missed by 0.4 eV per atom on average, and a compound carries its elements' errors in proportion.", "The states at the Fermi level are averaged over about 0.1 eV.", "A label such as Ba1 counts that element's sites, in the structure's order.", "The formation energy is relative to bcc Ba, fcc Cu and hcp Zn.", "Our list of phases has no other structure of this formula, so none was compared."], "structure": {"cell": {"a": 12.165, "b": 4.549, "c": 16.658, "beta": 110.89}, "sites": [["Ba", "4i", 0.024, 0, 0.3973], ["Ba", "4i", 0.1007, 0, 0.9173], ["Ba", "4i", 0.2517, 0, 0.2407], ["Cu", "4i", 0.2686, 0, 0.603], ["Zn", "4i", 0.3086, 0, 0.4587], ["Zn", "4i", 0.4039, 0, 0.9205], ["Zn", "4i", 0.44, 0, 0.7517]], "relaxed_in": "r²SCAN", "before_relaxation": {"source": "a calculated one from the Alexandria database", "space_group": "C2/m", "cell": {"a": 12.2, "b": 4.541, "c": 16.947, "beta": 109.41}, "sites": [["Ba", "4i", 0.023, 0, 0.3949], ["Ba", "4i", 0.1029, 0, 0.9185], ["Ba", "4i", 0.248, 0, 0.2396], ["Cu", "4i", 0.2705, 0, 0.6066], ["Zn", "4i", 0.3122, 0, 0.4594], ["Zn", "4i", 0.4019, 0, 0.9209], ["Zn", "4i", 0.4478, 0, 0.7542]]}}, "values": {"formation_energy_eV_per_atom": -0.127, "energy_above_hull_meV_per_atom": 47, "cohesive_energy_eV_per_atom": 2.19, "band_gap_eV": 0.0, "states_at_fermi_level_per_eV_per_atom": 0.68, "unenhanced_sommerfeld_coefficient_mJ_per_K2_per_mol_of_atoms": 1.6, "density_g_per_cm3": 5.18, "volume_Å3_per_atom": 30.76, "magnetic_order": "none", "dimensions_of_bonding": 3, "is_polar": false, "nearest_neighbours_Å": {"Cu–Zn": 2.53, "Zn–Zn": 2.84, "Ba–Zn": 3.24}, "neighbours": {"Ba1": "7 Zn at 3.24 to 3.87 Å, 4 Cu (2 at 3.40, 1 at 3.56 and 1 at 3.65 Å) and 3 Ba (1 at 3.67 and 2 at 4.10 Å)", "Ba2": "7 Zn at 3.32 to 3.67 Å", "Ba3": "6 Zn at 3.29 to 3.71 Å, 2 Cu at 3.53 Å and 3 Ba (2 at 4.10 and 1 at 4.15 Å)", "Cu": "4 Zn (2 at 2.53, 1 at 2.61 and 1 at 2.62 Å) and 6 Ba at 3.40 to 3.65 Å", "Zn1": "3 Cu (2 at 2.53 and 1 at 2.62 Å), 2 Zn at 3.24 Å and 6 Ba (4 at 3.24 to 3.45 and 2 at 3.87 Å)", "Zn2": "2 Zn at 2.84 and 3.00 Å (122° apart) and 7 Ba at 3.32 to 3.67 Å", "Zn3": "1 Cu at 2.61 Å, 1 Zn at 3.00 Å and 7 Ba at 3.29 to 3.71 Å"}, "lowest_mixture_of_other_formulas": [{"formula": "BaCuZn2", "space_group": "P2_1/m", "share_of_atoms": 0.571, "formation_energy_eV_per_atom": -0.194, "structure_is_from": "Alexandria"}, {"formula": "Ba2Zn", "space_group": "I4/mmm", "share_of_atoms": 0.429, "formation_energy_eV_per_atom": -0.149, "structure_is_from": "the Materials Project"}], "energy_above_that_mixture_meV_per_atom": 47}, "notes_on_the_results": {"notes": ["No lower state came from starting with parallel or opposed spins."]}, "run_times": {"relaxation_and_ground_state": ["The learned potential PET-MAD, first guess at the structure, which DFT may not use (14 atoms): 30 s on 4 vCPUs (AMD EPYC).", "r²SCAN single point (14 atoms, 25 k-points, spin-polarised): 1.9 min on 4 vCPUs (Intel Xeon Platinum 8259CL).", "r²SCAN single point, 12 runs: from 6 s (14 atoms, 108 k-points, light settings) to 77 s (14 atoms, 108 k-points, spin-polarised, light settings) on 16 vCPUs, summing to 6.3 min.", "r²SCAN relaxation (14 atoms, 108 k-points, 7 steps): 57 s on 4 vCPUs (Intel Xeon 6975P-C).", "r²SCAN single point with band energies (14 atoms, 120 k-points, bands at 168 k-points): 37 s on 16 vCPUs (Intel Xeon).", "Together these used 2.1 vCPU-hours."]}}